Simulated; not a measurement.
{"formula": "LiTa3O8", "space_group": "C2/c", "property": "barrier to an ion's migration", "of": {"ion": "Li", "charge": 1, "mechanism": "vacancy", "path": "the easiest"}, "method": {"name": "HSE06 in a supercell, on paths from nudged elastic bands in the learned potential PET-MAD", "program": "The DFT code, with UPET 0.3.1 and ASE 3.30 for the paths", "known_error": "In our tests on 21 barriers of charged defects in insulators, nearly all of them vacancies, HSE06 missed the measured one by 0.16 eV on average and was too low in 17, where r²SCAN missed by 0.13 eV."}, "notes": ["The barrier is the least energy, above the lowest form of one isolated vacancy, at which the hops that were found join into an endless path. The energy to make the vacancy, its binding to other defects, and zero-point motion are left out.", "The supercell has 48 atoms and repeats every 9.0 Å, with the crystal's lattice held. The vacancy is made by removing Li⁺, against a uniform background charge, so no polaron goes with it. The lattice is r²SCAN's, and HSE06's own could give another barrier. The potential has no notion of charge, so its own energies may be those of another charge.", "The potential's own values and the size corrections come from structures that the learned potential PET-MAD relaxed and DFT didn't. The potential was trained on r²SCAN, and has no notion of charge.", "Each energy has its own size correction, for the strain between the defect and its periodic copies, which the potential finds in a cell of 288 atoms. By a sum over point charges, the charge's interaction with its copies makes the barrier too high by about 0.5 eV divided by the static permittivity, which wasn't calculated.", "HSE06 samples the supercell's whole zone with one special k-point.", "The search follows a limited number of forms and hops, and can miss a lower path.", "Fixed settings of the search for hops, unless a run says otherwise: BFGS relaxes the defect's forms to 0.015 eV/Å or for 150 steps, whichever comes first. A band starts with 5 to 9 images between its ends, and has springs of 1 eV/Å² and the improved tangent. FIRE moves it to 0.3 eV/Å or for 25 steps, and then, with its top image climbing and looser limits for the others, to 0.04 eV/Å or for 80 steps. A band that passes a resting place is split there. A top image that hasn't settled is then moved on its own, by BFGS. A hop is given up if its ends relax to other places, if over 0.12 eV/Å is left on its top image, or if an atom jumps over 2.2 Å between images. In a larger cell BFGS relaxes each form and saddle to 0.01 eV/Å or for 110 steps, with a saddle kept from moving along its band. Any band still running 120 minutes into the search is stopped, and so is any relaxation at 180 minutes.", "Fixed settings of DFT's correction of a hop: it takes up to 10 quasi-Newton steps, which start from the potential's force constants and move no atom over 0.2 Å. They end once the next is predicted to change the energy by under 0.02 eV, or 0.06 after the last that is allowed, and that change is added. A saddle whose first forces reach 0.15 eV/Å (rms) is also tested by a step off it, if any step is left. HSE06 takes its own such steps after the semilocal functional's, from that one's geometry and force constants wherever it has settled the cell.", "The values leave out spin–orbit coupling.", "The remaining notes are on the crystal's structure and ground state.", "In a wide-gap oxide of Ti, V, Nb, Ta, Mo or W, the gap in r²SCAN is typically 0 to 15% below the measured edge of absorption, by our tests."], "caution": "The crystal's structure or ground state is in some doubt; see the notes after the results.", "structure": {"cell": {"a": 9.429, "b": 11.565, "c": 5.045, "beta": 90.95}, "sites": [["Li", "4e", 0, 0.1571, 0.25], ["Ta", "4e", 0, 0.6692, 0.25], ["Ta", "8f", 0.2406, 0.0868, 0.7463], ["O", "8f", 0.1167, 0.197, 0.6048], ["O", "8f", 0.1166, 0.3219, 0.0754], ["O", "8f", 0.1325, 0.4365, 0.5817], ["O", "8f", 0.1461, 0.0491, 0.0639]], "relaxed_in": "r²SCAN", "starting_structure": "a calculated one from the Materials Project"}, "values": {"barrier_eV": 1.05, "path_crosses_the_crystal": "along c", "hops_calculated_in_DFT": [{"between": "two Li sites", "length_Å": 4.42, "direction": "in the bc plane", "saddle_above_the_lowest_form_eV": 1.05}, {"between": "two Li sites", "length_Å": 5.04, "direction": "along c", "saddle_above_the_lowest_form_eV": 1.25}], "neighbours_of_the_moving_ion": {"at_the_limiting_saddle": "3 O at 1.75 to 2.03 Å, 2 more O at 2.52 Å and 2 Ta at 2.62 to 2.74 Å", "nearest_other_atom_there": "O at 2.72 Å", "nearest_O_there_had_they_not_moved": "1.59 to 2.06 Å", "nearest_O_when_it_is_on_its_lattice_site": "6 at 2.09 to 2.38 Å"}, "size_correction_in_the_barrier_eV": 0.12, "by_the_learned_potential_alone": {"barrier_eV": 1.12, "energies_along_the_limiting_hop_without_size_correction_eV": [0.0, 0.11, 0.26, 0.68, 1.0, 0.76, 0.29, 0.12, 0.01], "limiting_hop_bows_by_Å": 0.6}}, "ground_state": {"method": "r²SCAN", "program": "dft", "energy_above_hull_meV_per_atom": 0, "magnetic_order": "none"}, "notes_on_the_results": {"notes": ["For comparison, r²SCAN by the DFT code puts the limiting saddle 1.14 eV above the same form of the vacancy, with the same correction for the cell's size, where HSE06 has 1.05.", "On the vacancy as r²SCAN had relaxed it, HSE06 found forces of 0.14 eV/Å (rms), and took 1 step, which moved atoms by up to 0.07 Å. On the saddle as r²SCAN had relaxed it, HSE06 found forces of 0.15 eV/Å (rms), and took 1 step, which moved atoms by up to 0.06 Å.", "HSE06's barrier was sought only for the easiest path. In the semilocal functional, the easiest path takes 1.14 eV, and joining hops into one network in all three directions takes 2.26 eV, by a calculation that rests partly on structures which only the potential relaxed.", "In the supercell the potential has 1.00 eV for the saddle that limits its own easiest path, and on the same structures, with no atom moved, a second potential, PET-OMat, has 1.04 eV.", "The remaining notes are on the crystal's structure and ground state.", "Learned potentials relaxed some other structures of this formula and put them higher, and DFT didn't calculate them, so one may still be lower."]}, "run_times": {"this_property": ["HSE06 single point, 7 runs: from 11 s to 23 s (both of those: 47 atoms, 1 k-point, charged cell) on 16 vCPUs (AMD EPYC), summing to 2.1 min.", "r²SCAN single point, 8 runs: from 6 s to 10 s (both of those: 47 atoms, 1 k-point, charged cell) on 4 vCPUs (AMD EPYC), summing to 53 s.", "The learned potential PET-MAD, relaxations and nudged elastic bands for a vacancy's hops (47 atoms, at least 4 paths, minima and saddles relaxed again with 287 atoms): 9.1 min on 16 vCPUs (AMD EPYC).", "The learned potential PET-MAD, finite-difference Hessian to precondition DFT's steps, 3 runs (47 atoms): 30 to 44 s each on 4 vCPUs, summing to 2.0 min.", "Together these used 3.2 vCPU-hours."]}}